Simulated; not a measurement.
{"formula": "CaPtAs2", "space_group": "P2/m", "property": "orbital make-up of the electronic states", "method": {"name": "r²SCAN, with Löwdin's projections of the states", "program": "our DFT code", "known_error": "In our tests on 61 crystals, our DFT code and VASP agreed within 0.05 eV on a centre and 1 point on a share nine times in ten, but another choice of orbitals often changes a share by 10 to 60% of itself, and typically moves a centre by 0.1 eV, or by 0.3 for an early metal's d and 0.7 for a metal's p."}, "notes": ["Our DFT code projects the states on free atoms' orbitals, made orthogonal by Löwdin's method, and our own script averages over energy, so counts and shares are approximate.", "A shell's centre is the mean energy of the middle 80% of its filled states, over all its element's atoms, and its marks are the means around their 10% and 90% points. Its count includes its share of the bonds, so a formally empty shell has one too.", "Energies are from the Fermi level, and states are counted down to −12 eV, or −17 for As 4s and As 4p. A shell may have gaps between its marks, so its centre is a mean and needn't be a level. Weight in a distant band can pull a mark far out, and the centre too.", "Densities of states are of both spins, and are converged to about 5%, except beside narrow peaks and in dips. Those at the Fermi level are averaged over about 0.1 eV, so beside a steep edge they take in its tail.", "The rest of the states lies in shells that aren't named, such as most elements' outer s, or in no orbital, as between the atoms. Most metals' empty p shells aren't projected on, so their neighbours' counts and shares take in part of that weight.", "The empty d shell of Ca is projected on for the shares, and not for the counts.", "The d shell of Ca is wide enough to take in part of the neighbours' states, so its weight at the Fermi level can be too high.", "These states are calculated without spin–orbit coupling, which would split Pt 5d."], "values": {"filled_shells": {"Pt 5d": {"electrons_per_atom": 9.0, "centre_eV": -3.86, "lower_mark_eV": -5.7, "upper_mark_eV": -2.3}, "As 4s": {"electrons_per_atom": 1.7, "centre_eV": -11.48, "lower_mark_eV": -13.4, "upper_mark_eV": -6.1}, "As 4p": {"electrons_per_atom": 3.8, "centre_eV": -3.7, "lower_mark_eV": -6.8, "upper_mark_eV": -1.2}}, "states_at_the_fermi_level_per_eV_per_atom": 0.099, "mean_states_per_eV_per_atom_in_ranges_from_the_fermi_level": {"−1.5 to 0 eV": 0.29, "−0.3 to 0 eV": 0.088, "0 to 0.3 eV": 0.11, "0 to 1.5 eV": 0.29}, "shares_at_the_fermi_level_percent": {"As 4p": 46, "Ca 3d": 19, "Pt 5d": 12, "As 4s": 7, "the rest": 16}, "states_at_the_fermi_level_per_eV_per_atom_of_its_element": {"Ca 3d": 0.075, "Pt 5d": 0.047, "As 4s": 0.014, "As 4p": 0.092}}, "structure": {"cell": {"a": 4.747, "b": 3.977, "c": 4.681, "beta": 99.86}, "sites": [["Ca", "1a", 0, 0, 0], ["Pt", "1g", 0.5, 0, 0.5], ["As", "2n", 0.2463, 0.5, 0.6507]], "relaxed_in": "r²SCAN", "starting_structure": "a calculated one from the Alexandria database"}, "ground_state": {"method": "r²SCAN", "program": "our DFT code", "energy_above_hull_meV_per_atom": 77, "magnetic_order": "none"}, "notes_on_the_results": {"notes": ["Within 1.5 eV of the Fermi level the density of states, per eV and atom and averaged over about 0.1 eV, is highest (0.59) at the lower end of that range. Within 1.5 eV of the Fermi level it is lowest (0.083) at −0.30 eV."]}, "run_times": {"this_property": ["Our DFT code, r²SCAN single point with density of states, 2 runs (4 atoms, 576 k-points, 3,332-point k-mesh for the density of states): 15 to 16 s each on 16 vCPUs (AMD EPYC).", "Of these, the runs added for the analysis of the shells (methods run: r²SCAN) used 4.3 vCPU-minutes.", "Of these, the runs added for the analysis of the Fermi level (methods run: r²SCAN) used 4.0 vCPU-minutes.", "A calculation may also rest on runs that weren't added for it."]}}